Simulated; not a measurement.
{"formula": "Ba2Zn3Ga5", "space_group": "P-4m2", "property": "relaxed structure and formation energy", "method": {"name": "r²SCAN", "program": "dft", "known_error": "On alloys and other crystals with few anions or none in our tests, it missed measured formation enthalpies by 0.05 eV per atom and volumes by 1.5% on average. Its competing phases and elements may have used any of our builds. Put on one zero, their energies agreed within 0.13 meV per atom in nine of ten, but about one magnetic run in fifty ended in another state."}, "notes": ["A learned potential took the relaxation's first steps, and DFT finished it. No distortion of lower symmetry was looked for, except any that an order of spins or orbitals brings, so the crystal may be unstable against one.", "The hull is built from a list of measured and predicted phases of these elements, in the same method. Most of those were relaxed by a learned potential and then loosely by DFT, which in a few left the potential's cell as it was.", "The states at the Fermi level are averaged over about 0.1 eV.", "A label such as Zn1 counts that element's sites, in the structure's order.", "The formation energy is relative to bcc Ba, hcp Zn and α-Ga.", "Our list of phases has no other structure of this formula, so none was compared."], "values": {"formation_energy_eV_per_atom": -0.401, "energy_above_hull_meV_per_atom": 34, "cohesive_energy_eV_per_atom": 2.67, "band_gap_eV": 0.0, "states_at_fermi_level_per_eV_per_atom": 0.4, "unenhanced_sommerfeld_coefficient_mJ_per_K2_per_mol_of_atoms": 0.94, "density_g_per_cm3": 6.18, "volume_Å3_per_atom": 22.03, "magnetic_order": "none", "dimensions_of_bonding": 3, "is_polar": false, "nearest_neighbours_Å": {"Zn–Ga": 2.62, "Zn–Zn": 2.62, "Ga–Ga": 2.68, "Ba–Ga": 3.42}, "neighbours": {"Ba": "10 Ga (4 at 3.42, 4 at 3.53 and 2 at 3.55 Å) and 6 Zn (4 at 3.46 and 2 at 3.55 Å)", "Zn1": "4 Zn at 2.62 Å, 4 Ga at 3.17 Å and 4 Ba at 3.55 Å", "Zn2": "2 Zn at 2.62 Å, 3 Ga (2 at 2.62 and 1 at 2.65 Å) and 4 Ba at 3.46 Å", "Ga1": "8 Zn (4 at 2.62 and 4 at 3.17 Å) and 4 Ba at 3.55 Å", "Ga2 and Ga3": "8 Ga (4 at 2.68 and 4 at 3.17 Å) and 4 Ba at 3.53 Å [distorted cuboctahedron]", "Ga4": "1 Zn at 2.65 Å, 4 Ga at 2.68 Å and 4 Ba at 3.42 Å"}, "lowest_mixture_of_other_formulas": [{"formula": "BaGa4", "space_group": "I4/mmm", "share_of_atoms": 0.365, "formation_energy_eV_per_atom": -0.509, "structure_is_from": "the Materials Project"}, {"formula": "BaZn13", "space_group": "Fm-3c", "share_of_atoms": 0.323, "formation_energy_eV_per_atom": -0.216, "structure_is_from": "the Materials Project"}, {"formula": "BaGa2", "space_group": "P6/mmm", "share_of_atoms": 0.311, "formation_energy_eV_per_atom": -0.577, "structure_is_from": "the Materials Project"}], "energy_above_that_mixture_meV_per_atom": 34}, "structure": {"cell": {"a": 4.489, "c": 10.935}, "sites": [["Ba", "2g", 0, 0.5, 0.251], ["Zn", "1a", 0, 0, 0], ["Zn", "2g", 0, 0.5, 0.876], ["Ga", "1b", 0.5, 0.5, 0], ["Ga", "1c", 0.5, 0.5, 0.5], ["Ga", "1d", 0, 0, 0.5], ["Ga", "2g", 0, 0.5, 0.6335]], "relaxed_in": "r²SCAN", "before_relaxation": {"source": "a calculated one from the Alexandria database", "space_group": "P-4m2", "cell": {"a": 4.538, "c": 11.076}, "sites": [["Ba", "2g", 0, 0.5, 0.2503], ["Zn", "1a", 0, 0, 0], ["Zn", "2g", 0, 0.5, 0.8753], ["Ga", "1b", 0.5, 0.5, 0], ["Ga", "1c", 0.5, 0.5, 0.5], ["Ga", "1d", 0, 0, 0.5], ["Ga", "2g", 0, 0.5, 0.634]]}}, "notes_on_the_results": {"notes": ["The relaxed crystal is itself among the listed phases, one from Alexandria.", "No lower state came from starting with parallel spins. The first, coarse run had moments, which died in the relaxation."]}, "run_times": {"relaxation_and_ground_state": ["The learned potential PET-MAD, first guess at the structure, which DFT may not use (10 atoms): 12 s on 4 vCPUs (AMD EPYC).", "r²SCAN single point, 5 runs (10 atoms): from 11 s (144 k-points, light settings) to 29 s (384 k-points) on 4 vCPUs, summing to 94 s.", "r²SCAN relaxation, 2 runs (10 atoms, 192 k-points, spin-polarised, 5 steps): 59 to 63 s each on 4 vCPUs (Intel Xeon 6975P-C).", "r²SCAN single point with band energies (10 atoms, 196 k-points, bands at 121 k-points): 31 s on 4 vCPUs (Intel Xeon 6975P-C).", "Together these used 17 vCPU-minutes."]}}